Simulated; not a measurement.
{"formula": "Zr4CoIr", "space_group": "I422", "property": "magnetic ground state among collinear orders", "method": {"name": "r²SCAN", "program": "dft", "known_error": "On metals of V to Ni other than oxides and halides in our tests, it told rightly whether a magnet has a net moment or is an antiferromagnet in 82 of 96, made strong magnets' net moments 14% too large on average, and gave moments to 13 of 22 that have no magnetic order. Its competing phases and elements may have used any of our builds. Put on one zero, their energies agreed within 0.13 meV per atom in nine of ten, but about one magnetic run in fifty ended in another state."}, "notes": ["The moments are spins alone, and a site's is that within a sphere whose radius is about 0.4 of its atom's shortest bond.", "The values with spin–orbit coupling rest on a further run, with no atom moved and the spins started along c. All the others leave it out.", "r²SCAN puts the magnetic metals Cr, Fe and Co too low in energy beside many of their compounds, so one that has been made can seem unstable, most of all where that element is among its competing phases.", "Plain r²SCAN's moments in the antiferromagnetic metals that we tested were about right where the measured ones are large, but 1 to 2 μB too high where those are about 2 μB or less. Plain r²SCAN also gives moments, small or large, to many metals that have no magnetic order."], "caution": "Some of these results are doubtful; see the notes after them.", "structure": {"cell": {"a": 6.438, "c": 5.651}, "sites": [["Zr", "8j", 0.173, 0.673, 0.25], ["Co", "2a", 0, 0, 0], ["Ir", "2b", 0, 0, 0.5]], "relaxed_in": "r²SCAN", "starting_structure": "a calculated one from the Alexandria database"}, "values": {"magnetic_order": "antiferromagnetic", "kind_of_order_is_decided_in_this_method": true, "net_moment_μB_per_formula_unit": 0.0, "site_moments_μB": {"Zr": [0.03, -0.03, 0.0], "Co": [0.93, -0.93]}, "with_spin_orbit": {"sizes_of_spin_moments_μB": {"Co": 0.91}}, "without_it_on_the_same_k_points": {"sizes_of_spin_moments_μB": {"Co": 0.93}}, "list_of_orders": [{"order": "the ground state's order (spins opposed in half of the Co–Co pairs at 5.36 Å, all at 5.66 Å and all at 6.43 Å)", "energy_meV_per_magnetic_atom": -16.8}, {"order": "spins opposed in half of the Co–Co pairs at 5.36 Å, none at 5.66 Å and all at 6.43 Å", "energy_meV_per_magnetic_atom": -14.3}, {"order": "spins opposed in half of the Co–Co pairs at 5.36 Å, all at 5.66 Å and half at 6.43 Å", "energy_meV_per_magnetic_atom": -9.5}, {"order": "parallel spins", "energy_meV_per_magnetic_atom": 0}, {"order": "spins opposed in all of the Co–Co pairs at 5.36 Å, none at 5.66 Å and none at 6.43 Å", "energy_meV_per_magnetic_atom": 4.6}]}, "ground_state": {"method": "r²SCAN", "program": "dft", "energy_above_hull_meV_per_atom": 43}, "notes_on_the_results": {"notes": ["By their coarse meshes of k-points, the list's energies can be several meV off.", "Spins are opposed in half of the Co–Co pairs at 5.36 Å and in all at 5.65 Å. The spins form (111) layers 1.8 Å apart, two up and two down.", "This is the lowest state found from seven collinear starts. The list's distances and energies, per Co, are from rougher runs with fewer k-points, on the structure relaxed from parallel spins. With the two compared states relaxed and with the full k-points, this state lies 16.4 meV per Co below parallel spins. The list leaves out further states, from +2.9 up."]}}